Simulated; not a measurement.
{"formula": "Pt5Ag7", "space_group": "Pm", "property": "electric field gradients and quadrupole couplings", "method": {"name": "r²SCAN", "program": "our DFT code", "known_error": "In our tests on 74 crystals, 83 quadrupole couplings of various elements lay typically 10% from the measured ones, and within 25% four times in five, though small ones can be far off."}, "notes": ["The gradients are for atoms at rest. Vzz is the tensor's principal value of largest size. A site's number counts its element's sites in the structure's order. The gradients are calculated with harder PAW data than usual, which can change the gradients at elements other than Pt by about a tenth.", "Spin–orbit coupling is left out, which can move the gradients at and beside Pt. In our tests it moved some heavy elements' by next to nothing, and Bi's in Bi₂Se₃ by over half."], "caution": "Some of these results are doubtful; see the notes after them.", "structure": {"cell": {"a": 8.086, "b": 2.806, "c": 8.601, "beta": 90.92}, "sites": [["Pt", "1a", 0, 0, 0], ["Pt", "1a", 0.007, 0, 0.3302], ["Pt", "1a", 0.4866, 0, 0.3241], ["Pt", "1b", 0.2442, 0.5, 0.1638], ["Pt", "1b", 0.7599, 0.5, 0.8409], ["Ag", "1a", 0.4997, 0, 0.9961], ["Ag", "1a", 0.5107, 0, 0.6673], ["Ag", "1a", 0.9941, 0, 0.6614], ["Ag", "1b", 0.2467, 0.5, 0.8314], ["Ag", "1b", 0.2518, 0.5, 0.5031], ["Ag", "1b", 0.7475, 0.5, 0.4881], ["Ag", "1b", 0.7488, 0.5, 0.1691]], "relaxed_in": "r²SCAN", "starting_structure": "a calculated one from the Alexandria database"}, "values": {"sites": {"Ag1": {"Vzz_1e21_V_per_m2": -5.37, "asymmetry": 0.27}, "Ag2": {"Vzz_1e21_V_per_m2": -3.48, "asymmetry": 0.3}, "Ag3": {"Vzz_1e21_V_per_m2": -5.25, "asymmetry": 0.11}, "Ag4": {"Vzz_1e21_V_per_m2": -2.99, "asymmetry": 0.19}, "Ag5": {"Vzz_1e21_V_per_m2": -2.02, "asymmetry": 0.28}, "Ag6": {"Vzz_1e21_V_per_m2": -1.75, "asymmetry": 0.43}, "Ag7": {"Vzz_1e21_V_per_m2": -3.03, "asymmetry": 0.93}}}, "ground_state": {"method": "r²SCAN", "program": "our DFT code", "energy_above_hull_meV_per_atom": 33, "magnetic_order": "none"}, "notes_on_the_results": {"notes": ["At Pt1, a coarser mesh of k-points changes the gradient by 15%.", "At Pt2, a coarser mesh of k-points changes the gradient by 17%.", "At Pt3, a coarser mesh of k-points changes the gradient by 10%.", "At Pt4, a coarser mesh of k-points changes the gradient by 11%.", "At Pt5, a coarser mesh of k-points changes the gradient by 7%.", "By Löwdin's projections, Pt1's d orbitals hold 9.09 electrons, and dxy + dx²−y² − (dxz + dyz)/2 − dz² is +0.13, with z along the axis of Vzz; Pt3's d orbitals hold 9.19 electrons, and dxy + dx²−y² − (dxz + dyz)/2 − dz² is +0.14, with z along the axis of Vzz; Pt5's d orbitals hold 9.17 electrons, and dxy + dx²−y² − (dxz + dyz)/2 − dz² is +0.14, with z along the axis of Vzz. These counts move charge from anions to cations, so they compare only between sites with like neighbours, and to about 0.03 electron. A positive imbalance makes Vzz more positive, but uneven p orbitals, which aren't counted, often outweigh it.", "The gradient at Pt1, Pt2, Pt3, Pt4 and Pt5 is what is left of large parts that cancel. In our repeats of gradients over 0.3 × 10²¹ V/m² that passed our other checks, our DFT code's and VASP's sizes differed by over a quarter at 3 of 36 sites of Pd and 12 of 55 of Pt.", "At Ag1, Ag2, Ag3, Ag4, Ag5, Ag6 and Ag7, a coarser mesh of k-points may change the gradient by up to a quarter, or by 0.04 × 10²¹ V/m² where it is small.", "Where the asymmetry is near 1, Vzz's sign and axis say little."]}, "run_times": {"this_property": ["Our DFT code, r²SCAN single point with electric field gradients, 2 runs (12 atoms, 800 eV cutoff): 80 s (450 k-points) and 1.8 min (960 k-points) on 16 vCPUs.", "Our DFT code, r²SCAN single point (12 atoms, 450 k-points): 37 s on 16 vCPUs (AMD EPYC).", "Together these used 60 vCPU-minutes."]}}